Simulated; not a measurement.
{"formula": "BiMo2F11", "space_group": "Ibam", "property": "phonon spectrum", "method": {"name": "harmonic phonons by finite displacements in r²SCAN+U", "program": "Our DFT code for the forces and phonopy 4.13 for the interpolation, with our own scripts for the force constants and sums", "known_error": "In our tests of r²SCAN, 11 of 136 crystals with a measured structure had an imaginary mode, and in 7 crystals whose lowest mode was at 20i to 73i cm⁻¹, VASP's lay within 9 cm⁻¹ of it."}, "notes": ["The force constants are from frozen waves at 5 distinct wavevectors, on a superlattice that is at least 15 Å across.", "The LO–TO splitting is from Born charges and ε∞ found by perturbation theory in our DFT code with PBEsol+U, on the crystal as relaxed in PBEsol+U, with a U of 4.38 eV on Mo, so the longitudinal modes and the highest frequency are less sure than the rest.", "The zone's boundary is listed only where a wave doubles the cell.", "The dispersion's lines are in the reciprocal axes of the conventional cell, and run from Γ up to the wave that doubles the primitive cell. A point with * is interpolated, which is least sure for the lowest branches, and can make a real mode imaginary. At ζ = 0 the longitudinal modes have their shift for that direction. A mode with * that lies below the lowest calculated one may be the interpolation's own error.", "A negative frequency is an imaginary one.", "Wavevectors q are in the reciprocal axes of the conventional cell.", "The vibrations are calculated without spin–orbit coupling, which can shift them with such heavy atoms.", "The remaining notes are on the crystal's structure and ground state.", "The gap in r²SCAN+U may be too narrow, but a U on Mo or W can also open a gap in a crystal that is really a metal.", "r²SCAN+U can choose the wrong magnetic order, or give one to a crystal that really has none."], "caution": "Some of these results are doubtful; see the notes after them.", "values": {"has_imaginary_modes": true, "most_imaginary_frequency_cm-1": -40, "most_imaginary_at": "Γ", "highest_frequency_cm-1": 656, "optical_frequencies_at_gamma_cm-1": [-40, 17, 40, 45, 52, 59, 84, 90, 91, 95, 96, 102, 102, 104, 105, 113, 116, 120, 125, 130, 135, 148, 149, 151, 170, 178, 181, 195, 196, 204, 206, 206, 213, 214, 218, 229, 230, 231, 237, 239, 248, 251, 253, 259, 271, 283, 284, 285, 287, 299, 303, 307, 325, 329, 333, 334, 335, 359, 370, 384, 398, 409, 412, 416, 436, 436, 437, 438, 451, 452, 457, 460, 463, 466, 467, 492, 568, 606, 611, 634, 654], "frequencies_at_zone_boundary_cm-1": {"q = (0, 0, 1)": [-32, 26, 35, 51, 63, 70, 70, 77, 79, 83, 87, 87, 98, 101, 102, 108, 112, 114, 117, 119, 126, 128, 132, 132, 141, 155, 175, 179, 181, 188, 191, 198, 206, 207, 209, 215, 218, 229, 230, 230, 234, 234, 240, 259, 266, 266, 275, 278, 280, 286, 295, 296, 298, 312, 315, 325, 326, 333, 334, 338, 363, 367, 386, 393, 395, 397, 402, 426, 427, 427, 439, 458, 458, 462, 468, 474, 474, 489, 580, 608, 616, 642, 648, 653], "q = (1/2, 1/2, 0)": [-27, 35, 41, 55, 59, 64, 68, 68, 76, 79, 84, 95, 97, 102, 104, 106, 107, 108, 112, 116, 131, 137, 140, 147, 151, 161, 162, 172, 172, 175, 177, 191, 195, 197, 204, 215, 217, 223, 227, 232, 242, 244, 247, 251, 258, 259, 260, 265, 284, 290, 302, 307, 311, 316, 316, 319, 321, 321, 338, 342, 358, 367, 386, 390, 395, 399, 416, 418, 433, 438, 440, 446, 453, 456, 460, 473, 474, 476, 601, 607, 621, 631, 643, 649], "q = (1/2, 0, 1/2)": [16, 16, 36, 36, 55, 55, 75, 75, 83, 83, 87, 87, 101, 101, 107, 107, 114, 114, 124, 124, 132, 132, 133, 133, 163, 163, 165, 165, 171, 171, 179, 179, 197, 197, 208, 208, 215, 215, 229, 229, 243, 243, 250, 250, 259, 259, 278, 278, 288, 288, 295, 295, 314, 314, 317, 317, 323, 323, 339, 339, 360, 360, 388, 388, 411, 411, 416, 416, 428, 428, 439, 439, 458, 458, 463, 463, 475, 475, 604, 604, 624, 624, 648, 648], "q = (0, 1/2, 1/2)": [18, 18, 49, 49, 58, 58, 65, 65, 77, 77, 80, 80, 93, 93, 111, 111, 116, 116, 120, 120, 122, 122, 132, 132, 134, 134, 160, 160, 192, 192, 198, 198, 200, 200, 209, 209, 217, 217, 234, 234, 239, 239, 250, 250, 258, 258, 265, 265, 286, 286, 292, 292, 302, 302, 323, 323, 331, 331, 336, 336, 363, 363, 394, 394, 409, 409, 417, 417, 430, 430, 444, 444, 461, 461, 463, 463, 478, 478, 601, 601, 618, 618, 646, 646]}, "dispersion_cm-1": {"(ζ, 0, 0)": {"ζ = 0": [-40, 0, 0, 0, 17, 40, 45, 52, 59, 84, 90, 91, 96, 96, 102, 104, 105, 113, 114, 116, 120, 125, 130, 135, 149, 151, 156, 170, 178, 184, 195, 196, 204, 206, 206, 213, 214, 218, 229, 231, 237, 239, 248, 251, 253, 259, 271, 275, 283, 285, 287, 299, 303, 306, 307, 325, 329, 333, 334, 335, 359, 371, 392, 398, 409, 412, 416, 436, 436, 437, 438, 451, 452, 460, 463, 466, 467, 474, 568, 606, 611, 634, 634, 654], "ζ = 1/2*": [-34, -23, 44, 49, 54, 74, 75, 80, 82, 82, 83, 86, 91, 104, 107, 109, 110, 112, 124, 129, 129, 131, 134, 134, 156, 160, 162, 170, 172, 174, 175, 187, 195, 197, 204, 212, 218, 224, 227, 228, 239, 247, 248, 251, 251, 266, 277, 279, 284, 291, 293, 297, 310, 314, 319, 321, 323, 324, 338, 342, 359, 361, 386, 394, 394, 408, 415, 421, 432, 438, 438, 442, 448, 454, 465, 467, 474, 478, 604, 605, 619, 628, 646, 652], "ζ = 1": [-32, 26, 35, 51, 63, 70, 70, 77, 79, 83, 87, 87, 98, 101, 102, 108, 112, 114, 117, 119, 126, 128, 132, 132, 141, 155, 175, 179, 181, 188, 191, 198, 206, 207, 209, 215, 218, 229, 230, 230, 234, 234, 240, 259, 266, 266, 275, 278, 280, 286, 295, 296, 298, 312, 315, 325, 326, 333, 334, 338, 363, 367, 386, 393, 395, 397, 402, 426, 427, 427, 439, 458, 458, 462, 468, 474, 474, 489, 580, 608, 616, 642, 648, 653]}, "(0, ζ, 0)": {"ζ = 0": [-40, 0, 0, 0, 17, 40, 52, 55, 59, 84, 90, 91, 95, 96, 102, 102, 104, 105, 113, 116, 120, 125, 135, 148, 149, 151, 168, 170, 179, 181, 195, 196, 204, 206, 211, 213, 214, 220, 229, 230, 231, 237, 239, 248, 251, 253, 259, 276, 283, 284, 285, 287, 299, 303, 314, 325, 329, 333, 335, 335, 359, 370, 384, 398, 409, 412, 416, 436, 436, 437, 438, 451, 457, 460, 463, 466, 467, 492, 568, 606, 611, 631, 634, 654], "ζ = 1/4*": [-41, 25, 32, 34, 48, 48, 56, 62, 64, 82, 88, 89, 90, 91, 97, 106, 106, 107, 115, 121, 124, 127, 135, 138, 144, 145, 160, 170, 173, 189, 200, 200, 201, 204, 206, 216, 217, 223, 229, 233, 236, 237, 242, 248, 253, 254, 262, 269, 282, 285, 287, 291, 299, 303, 321, 325, 327, 330, 332, 349, 351, 369, 388, 397, 404, 412, 413, 432, 436, 436, 443, 445, 457, 457, 461, 467, 473, 488, 580, 603, 610, 632, 638, 651], "ζ = 1/2*": [-37, 45, 50, 50, 60, 62, 66, 72, 78, 81, 86, 86, 88, 90, 103, 104, 108, 110, 115, 121, 123, 125, 131, 133, 138, 140, 153, 173, 183, 194, 194, 199, 200, 205, 208, 214, 217, 228, 231, 235, 243, 244, 245, 249, 255, 259, 262, 268, 282, 287, 289, 296, 297, 305, 322, 324, 330, 332, 334, 337, 360, 367, 392, 393, 395, 407, 417, 418, 434, 434, 440, 454, 455, 457, 463, 470, 477, 480, 596, 607, 608, 629, 646, 648], "ζ = 1": [-32, 26, 35, 51, 63, 70, 70, 77, 79, 83, 87, 87, 98, 101, 102, 108, 112, 114, 117, 119, 126, 128, 132, 132, 141, 155, 175, 179, 181, 188, 191, 198, 206, 207, 209, 215, 218, 229, 230, 230, 234, 234, 240, 259, 266, 266, 275, 278, 280, 286, 295, 296, 298, 312, 315, 325, 326, 333, 334, 338, 363, 367, 386, 393, 395, 397, 402, 426, 427, 427, 439, 458, 458, 462, 468, 474, 474, 489, 580, 608, 616, 642, 648, 653]}, "(0, 0, ζ)": {"ζ = 0": [-40, 0, 0, 0, 17, 40, 45, 52, 59, 84, 90, 91, 95, 96, 102, 102, 104, 105, 113, 120, 125, 130, 135, 148, 149, 151, 165, 170, 178, 181, 195, 196, 204, 206, 206, 213, 214, 218, 229, 230, 231, 237, 239, 250, 251, 253, 259, 271, 284, 285, 287, 287, 299, 303, 307, 325, 329, 333, 334, 335, 359, 370, 384, 398, 409, 412, 420, 436, 436, 437, 451, 452, 457, 460, 463, 466, 467, 492, 568, 606, 611, 614, 634, 654], "ζ = 1/2*": [-24, 33, 35, 42, 46, 56, 58, 58, 73, 81, 86, 88, 90, 95, 102, 104, 105, 107, 116, 125, 125, 126, 134, 144, 151, 154, 166, 180, 181, 184, 188, 201, 204, 205, 206, 214, 216, 218, 230, 232, 232, 237, 238, 258, 261, 262, 263, 273, 283, 287, 290, 292, 300, 306, 310, 325, 327, 334, 334, 335, 361, 368, 385, 397, 399, 407, 422, 422, 428, 433, 444, 447, 462, 464, 466, 468, 473, 490, 590, 591, 612, 633, 638, 654], "ζ = 1": [-32, 26, 35, 51, 63, 70, 70, 77, 79, 83, 87, 87, 98, 101, 102, 108, 112, 114, 117, 119, 126, 128, 132, 132, 141, 155, 175, 179, 181, 188, 191, 198, 206, 207, 209, 215, 218, 229, 230, 230, 234, 234, 240, 259, 266, 266, 275, 278, 280, 286, 295, 296, 298, 312, 315, 325, 326, 333, 334, 338, 363, 367, 386, 393, 395, 397, 402, 426, 427, 427, 439, 458, 458, 462, 468, 474, 474, 489, 580, 608, 616, 642, 648, 653]}}, "density_of_states": {"bin_width_cm-1": 40, "percent_of_modes": [2, 8, 12, 9, 8, 9, 9, 8, 7, 4, 7, 9, 1, 0, 1, 4, 2], "percent_imaginary": 1.1}, "mean_frequency_cm-1": null, "zero_point_energy_meV_per_atom": null, "vibrational_entropy_J_per_K_mol_atoms": null, "isochoric_heat_capacity_J_per_K_mol_atoms": null}, "structure": {"cell": {"a": 7.585, "b": 9.803, "c": 10.862}, "sites": [["Bi", "4a", 0, 0, 0.25], ["Mo", "8j", 0.1376, 0.3201, 0], ["F", "4d", 0.5, 0, 0], ["F", "8j", 0.1319, 0.7189, 0], ["F", "16k", 0.0985, 0.19, 0.1387], ["F", "16k", 0.2391, 0.0703, 0.3716]], "relaxed_in": "r²SCAN+U (U = 2.7 eV on Mo)", "starting_structure": "a calculated one from the Alexandria database"}, "ground_state": {"method": "r²SCAN+U", "program": "our DFT code", "energy_above_hull_meV_per_atom": 14, "magnetic_order": "antiferromagnetic"}, "notes_on_the_results": {"notes": ["There are imaginary modes at 3 of the 5 wavevectors that were calculated. The lowest calculated mode is 40i cm⁻¹ at Γ. It has 87% of its kinetic energy on F and 11% on Bi. F moves furthest. So the crystal would distort at 0 K, unless zero-point motion prevents it. Heat can make such a structure stable, which harmonic phonons can't show.", "The optical frequencies at Γ are without the shift of the longitudinal modes, which takes none above the highest.", "The sums over the modes don't count as values, since they need every mode to be real. With every imaginary mode, which is 1.1% of all, taken as a real one of the same size, the sums over the zone give a mean frequency of 267 cm⁻¹, a zero-point energy of 49.6 meV per atom, and at 298 K an entropy of 26.6 and a heat capacity of 21.2 J/(K·mol of atoms). The lowest gap in the spectrum runs from 371 to 384 cm⁻¹.", "The forces are those of its calculated antiferromagnetic order at 0 K."]}, "run_times": {"this_property": ["Our DFT code, r²SCAN+U single point, 107 runs (spin-polarised): from 30 s (56 atoms, 32 k-points) to 6.2 min (112 atoms, 16 k-points) on 16 vCPUs, summing to 4.9 h.", "Our DFT code, PBEsol+U single point, 3 runs (56 atoms, spin-polarised): from 12 s (3×3×3 k-mesh) to 54 s (54 k-points) on 16 vCPUs (Intel Xeon), summing to 83 s.", "Our DFT code, PBEsol+U search for the lowest filling of the orbitals (56 atoms, 4 k-points, spin-polarised, light settings): 2.0 min on 16 vCPUs (Intel Xeon).", "Our DFT code, PBEsol+U relaxation (56 atoms, 3×3×3 k-mesh, spin-polarised, 5 steps): 15 s on 16 vCPUs (AMD EPYC).", "Our DFT code, PBEsol+U single point with band energies, 2 runs (56 atoms, 54 k-points, spin-polarised): 37 s (bands at 4 k-points) and 1.9 min (bands at 47 k-points) on 16 vCPUs (Intel Xeon).", "Our DFT code, PBEsol+U DFPT permittivity and Born charges with their ground state (56 atoms, 24 k-points, further k-points of its own for the field's response, spin-polarised): 94 s on 16 vCPUs (AMD EPYC).", "phonopy, phonon spectrum and thermal properties from given force constants (28 atoms): 24 s on 4 vCPUs (Intel Xeon).", "phonopy, phonon density of states from given force constants (28 atoms): 7 s on 4 vCPUs (Intel Xeon).", "phonopy, phonon dispersion from given force constants (28 atoms): 2 s on 4 vCPUs (Intel Xeon).", "Together these used 81 vCPU-hours."]}}